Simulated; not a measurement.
{"formula": "La4AsS2", "space_group": "Cmcm", "property": "electric field gradients and quadrupole couplings", "method": {"name": "r²SCAN+rVV10", "program": "dft", "known_error": "In our tests on 74 crystals, none a known magnet or with a U, 83 quadrupole couplings lay typically 10% from the measured ones, but small ones can be far off, and in four salts with nearly degenerate d orbitals Fe's Mössbauer splittings were mostly 1.6 to 3 times too large."}, "notes": ["The gradients are for atoms at rest. Vzz is the tensor's principal value of largest size. A coupling is the size of eQVzz/h, for the isotope's tabulated quadrupole moment Q (Stone, IAEA, INDC(NDS)-0833, 2021). A site's number counts its element's sites in the structure's order.", "At La1, La2, La3 and S, a coarser mesh of k-points may change the gradient by up to a quarter, or by 0.04 × 10²¹ V/m² where it is small.", "The gradients are those of the magnetic state, whose order, uneven filling of the orbitals or slight distortion can give a site a gradient or an asymmetry that the structure's symmetry forbids. Where it makes a site's atoms differ, the largest is given. An NQR line leaves out the hyperfine field of that order, which would split it.", "The remaining notes are on the crystal's structure and ground state.", "r²SCAN+rVV10 can give a metal moments that are too large, or that the real one lacks, and can choose the wrong order."], "caution": "The crystal's structure or ground state is in some doubt; see the notes after the results.", "structure": {"cell": {"a": 4.152, "b": 13.719, "c": 13.781}, "sites": [["La", "4a", 0, 0, 0], ["La", "4c", 0, 0.446, 0.25], ["La", "8f", 0, 0.2747, 0.6236], ["As", "4c", 0, 0.1045, 0.25], ["S", "8f", 0, 0.363, 0.0617]], "relaxed_in": "r²SCAN+rVV10", "starting_structure": "a calculated one from the Alexandria database"}, "values": {"sites": {"La1": {"Vzz_1e21_V_per_m2": 13.2, "asymmetry": 0.0, "isotope": "139La", "quadrupole_coupling_size_MHz": 65.7, "highest_NQR_line_MHz": 14.1}, "La2": {"Vzz_1e21_V_per_m2": -2.33, "asymmetry": 0.74, "isotope": "139La", "quadrupole_coupling_size_MHz": 11.6, "highest_NQR_line_MHz": 2.34}, "La3": {"Vzz_1e21_V_per_m2": 6.31, "asymmetry": 0.42, "isotope": "139La", "quadrupole_coupling_size_MHz": 31.4, "highest_NQR_line_MHz": 6.62}, "As": {"Vzz_1e21_V_per_m2": 7.94, "asymmetry": 0.79, "Vzz_axis": "along c", "isotope": "75As", "quadrupole_coupling_size_MHz": 59.7, "highest_NQR_line_MHz": 32.8}, "S": {"Vzz_1e21_V_per_m2": -0.78, "asymmetry": 0.05, "isotope": "33S", "quadrupole_coupling_size_MHz": 1.32, "highest_NQR_line_MHz": 0.658}}}, "ground_state": {"method": "r²SCAN+rVV10", "program": "dft", "energy_above_hull_meV_per_atom": 90, "magnetic_order": "ferromagnetic", "kind_of_order_is_decided_in_this_method": false}, "notes_on_the_results": {"notes": ["By Löwdin's projections, As's p orbital along the axis of Vzz holds 1.28 electrons, and the two across it 1.30 each on average. These counts move charge from anions to cations, so they compare only between sites with like neighbours, and to about 0.03 electron. In our tests an imbalance of under 0.2 electron followed the gradient poorly.", "The remaining notes are on the crystal's structure and ground state.", "The magnetic order is undecided, since a rougher run with opposed spins, which are slight within the atomic spheres, ended near or below parallel spins and wasn't followed up."]}, "run_times": {"this_property": ["r²SCAN+rVV10 single point with electric field gradients, 2 runs (14 atoms, spin-polarised): 71 s (240 k-points) and 2.4 min (450 k-points) on 16 vCPUs (Intel Xeon).", "r²SCAN+rVV10 single point (14 atoms, 240 k-points, spin-polarised): 48 s on 16 vCPUs (AMD EPYC).", "Together these used 69 vCPU-minutes."]}}